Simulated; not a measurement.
{"formula": "Na2TlRhO4", "space_group": "P2/m", "property": "electric field gradients and quadrupole couplings", "method": {"name": "r²SCAN", "program": "dft", "known_error": "In our tests on 74 crystals, 83 quadrupole couplings of various elements lay typically 10% from the measured ones, and within 25% four times in five, though small ones can be far off."}, "notes": ["The gradients are for atoms at rest. Vzz is the tensor's principal value of largest size. A coupling is the size of eQVzz/h, for the isotope's tabulated quadrupole moment Q (Stone, IAEA, INDC(NDS)-0833, 2021). A site's number counts its element's sites in the structure's order.", "Spin–orbit coupling is left out, which can move the gradients at and beside Tl. In our tests it moved some heavy elements' by next to nothing, and Bi's in Bi₂Se₃ by over half.", "We haven't compared a gradient at Tl with measurement, so the known error doesn't cover it."], "caution": "The crystal's structure or ground state is in some doubt; see the notes after the results.", "structure": {"cell": {"a": 5.619, "b": 3.229, "c": 5.681, "beta": 109.8}, "sites": [["Na", "1a", 0, 0, 0], ["Na", "1f", 0, 0.5, 0.5], ["Tl", "1e", 0.5, 0.5, 0], ["Rh", "1g", 0.5, 0, 0.5], ["O", "2m", 0.2818, 0, 0.7305], ["O", "2n", 0.2963, 0.5, 0.2902]], "relaxed_in": "r²SCAN", "starting_structure": "a calculated one from the Alexandria database"}, "values": {"sites": {"Na1": {"Vzz_1e21_V_per_m2": -0.58, "asymmetry": 0.14, "Vzz_axis": "at 44° to its shortest bond (to O)", "isotope": "23Na", "quadrupole_coupling_size_MHz": 1.45, "highest_NQR_line_MHz": 0.729}, "Na2": {"Vzz_1e21_V_per_m2": 0.85, "asymmetry": 0.6, "Vzz_axis": "at 66° to its shortest bond (to O)", "isotope": "23Na", "quadrupole_coupling_size_MHz": 2.13, "highest_NQR_line_MHz": 1.13}, "Tl": {"Vzz_1e21_V_per_m2": 18.1, "asymmetry": 0.53}, "Rh": {"Vzz_1e21_V_per_m2": -4.82, "asymmetry": 0.21}, "O1": {"Vzz_1e21_V_per_m2": 4.69, "asymmetry": 0.38, "isotope": "17O", "quadrupole_coupling_size_MHz": 2.9, "highest_NQR_line_MHz": 0.847}, "O2": {"Vzz_1e21_V_per_m2": -5.36, "asymmetry": 0.64, "isotope": "17O", "quadrupole_coupling_size_MHz": 3.32, "highest_NQR_line_MHz": 0.932}}}, "ground_state": {"method": "r²SCAN", "program": "dft", "energy_above_hull_meV_per_atom": 27, "magnetic_order": "none"}, "notes_on_the_results": {"notes": ["The remaining notes are on the crystal's structure and ground state.", "In our tests on compounds of Rh, Ir, Pd, Pt or Au with oxygen or a halogen, so narrow a gap in r²SCAN was typically 45 to 65% narrower than HSE06's, which may itself be too wide."]}, "run_times": {"this_property": ["r²SCAN single point with electric field gradients (8 atoms, 384 k-points): 8 s on 4 vCPUs (AMD EPYC)."]}}